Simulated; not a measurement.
{"material": "amorphous Si₆₆B₃₄ oxynitride with 39% N", "nominal_atomic_percent": {"B": 13.43, "N": 23.59, "O": 36.9, "Si": 26.07}, "how_its_cells_were_made": "The learned potential PET-MAD-S 1.6 cooled 6 melts of about 99 atoms (starting temperature 3900 to 4400 K) at 110 to 120 K/ps, with its pressure corrected to DFT's, to 45% of their starting temperature, and then to 300 K in a few ps. VASP, in r²SCAN+rVV10 without spin, then relaxed each glass's atoms and volume at 0 K. Springs kept the hot anions from pairing. So fast a quench leaves more disorder than a real glass has, and the composition may really crystallise or unmix.", "caution": "Some of these results are doubtful; see the notes after them.", "cell": "Number 6 of 6. One cell's values scatter about the glass's.", "atoms_in_the_cell": {"B": 13, "N": 23, "O": 37, "Si": 26}, "structure": {"method": "A learned potential's quench, last relaxed in r²SCAN+rVV10 by our DFT code.", "cubic_cell_side_angstrom": 10.658, "positions_angstrom": {"B": [[3.55, 7.98, 2.09], [5.54, 10.22, 9.81], [10.57, 7.41, 1.58], [0.99, 6.31, 10.36], [7.62, 10.65, 1.77], [0.07, 9.03, 3.34], [0.88, 9.63, 4.95], [3.18, 10.38, 8.98], [7.43, 2.04, 3.25], [2.88, 0.2, 5.67], [4.3, 1.48, 10.19], [9.45, 5.87, 3.24], [7.53, 4.11, 6.37]], "N": [[5.01, 7.74, 2.31], [5.71, 4.55, 1.65], [0.5, 0.48, 0.56], [10.24, 1.79, 2.95], [9.49, 9.2, 9.71], [1.13, 8.42, 4.22], [3.96, 7.69, 4.95], [8.13, 8.4, 7.26], [10.32, 10.06, 4.26], [8.15, 4.96, 0.42], [3.33, 1.07, 0.58], [0.57, 5.02, 0.1], [4.46, 0.37, 9.19], [10.31, 8.75, 2.0], [8.74, 0.22, 0.79], [7.95, 1.38, 4.44], [6.83, 10.06, 9.14], [3.97, 0.84, 5.42], [5.32, 9.75, 0.47], [7.25, 3.44, 3.17], [8.53, 3.15, 6.76], [5.27, 5.34, 4.23], [2.83, 9.01, 1.57]], "O": [[0.34, 7.39, 0.27], [7.76, 6.37, 8.81], [6.46, 3.28, 5.91], [1.02, 3.45, 4.6], [3.15, 7.37, 7.28], [1.74, 10.23, 5.85], [9.51, 4.31, 8.91], [3.31, 4.55, 0.39], [8.96, 1.0, 8.69], [7.75, 5.47, 6.4], [10.35, 10.05, 7.35], [0.5, 7.81, 7.96], [5.37, 9.2, 6.91], [10.06, 1.31, 5.86], [7.29, 9.38, 2.12], [5.75, 6.79, 7.06], [1.74, 5.95, 5.05], [8.14, 5.88, 2.84], [9.84, 5.33, 4.41], [2.24, 1.42, 3.45], [6.86, 7.38, 0.37], [7.17, 0.52, 6.72], [2.91, 9.04, 9.01], [2.04, 6.56, 9.54], [2.98, 6.83, 2.89], [4.96, 2.67, 10.22], [2.03, 0.51, 8.94], [1.53, 3.5, 2.04], [1.6, 2.72, 10.17], [9.66, 2.87, 0.54], [4.48, 0.19, 2.82], [7.14, 1.18, 2.2], [0.25, 2.32, 7.88], [4.55, 2.74, 3.49], [5.66, 5.22, 9.83], [0.19, 4.72, 6.73], [10.44, 6.35, 2.41]], "Si": [[1.83, 3.95, 0.52], [6.15, 8.49, 1.32], [10.2, 9.69, 0.55], [2.36, 7.28, 4.39], [7.06, 5.99, 10.2], [3.86, 1.31, 3.81], [7.49, 1.96, 6.0], [9.95, 1.49, 1.27], [10.11, 0.98, 7.46], [6.84, 9.72, 7.41], [8.37, 10.52, 9.69], [1.83, 1.15, 10.42], [1.13, 2.56, 3.27], [9.59, 0.94, 4.35], [9.98, 3.63, 7.55], [4.89, 4.21, 0.21], [0.55, 4.88, 5.17], [5.54, 4.0, 3.33], [2.1, 7.75, 8.44], [9.64, 4.34, 10.5], [9.78, 8.71, 8.06], [4.56, 7.78, 6.55], [7.35, 6.76, 7.3], [7.42, 4.66, 1.97], [4.7, 6.73, 3.66], [3.88, 10.29, 1.39]]}}, "density": {"method": "The volume that VASP's r²SCAN+rVV10 gave after the learned potential's quench.", "known_error": "It was 4% from the measured density (root mean square) in 45 oxide glasses and dense films.", "g_per_cm3": 2.45}, "thermal_conductivity": {"method": "Calculated by the harmonic theory of Allen and Feldman, in r²SCAN+rVV10 without spin, by our plane-wave PAW DFT code. That relaxed the cell's atoms again at its volume, to 0.003 eV/Å, and found its force constants by perturbation theory, at 500 eV and Γ. They were interpolated to 4×4×4 wavevectors, with the long-ranged forces of the Born charges. A mode's diffusivity sums its couplings to the others by the heat flux, and we gave that sum's delta function a Gaussian's standard deviation of 1.8 meV, which is four spacings of the lower half of the modes. The modes have Bose–Einstein statistics, and the structure is frozen at every temperature. Anharmonicity, the long free paths of sound waves, any electrons' heat and a film's interfaces are left out.", "known_error": "It usually reads low, and it failed its check on films. For about 55 bulk oxide glasses at room temperature, it gave a median 0.8 of the measured value, and 0.65 to 1.1 for eight in ten. About a quarter of those were measured as diffusivities, which we multiplied by our own heat capacities. For 19 oxide and nitride films the median was 0.8 too, but that range was 0.5 to 1.6, and it predicted the changes between one laboratory's films no better than assuming none. In–Zn and In–Ga–Zn oxides read 0.45 to 0.75, and no oxide of Hf or Zr could be checked. Other temperatures are nearly unchecked, and the cold values can be much lower still, as Si₃N₄'s was at 100 K.", "at_300_k_w_per_m_k": 0.962, "along_x_y_and_z_at_300_k_w_per_m_k": [0.949, 1.11, 0.828], "by_temperature_w_per_m_k": {"100 K": 0.415, "150 K": 0.614, "200 K": 0.763, "250 K": 0.875, "300 K": 0.962, "400 K": 1.08, "500 K": 1.16, "600 K": 1.21}}, "dielectric_response": {"method": "Perturbation theory in r²SCAN+rVV10 by our DFT code, on a shifted 2×2×2 mesh, with the ions' part from the harmonic modes at Γ. One soft mode can dominate that part in a cell.", "known_error": "These weren't themselves checked against measurements. In 356 oxide cells both constants were a median 2% above those of a method in VASP, whose static constant erred by about 25% against measured oxides. That one was 1.6 to 1.8 times too high for five of nine films with much La or Zr, and only 0.4 to 0.6 of the four highest measured constants, those of Nb₂O₅, SrTa₂O₆, LaLuO₃ and a bismuth borate.", "electronic_dielectric_constant": 2.8, "static_dielectric_constant": 5.12, "mean_born_charges_e": {"B": 2.03, "N": -2.02, "O": -1.76, "Si": 3.27}}, "notes_on_the_results": {"caution": ["In this cell, as last relaxed in r²SCAN+rVV10 by our DFT code, boron has only two neighbours within 2 Å at 1 of 13 sites. The learned potential's fast quench often leaves such atoms, which a real glass needn't have. In r²SCAN+rVV10, cells with them typically have a harmonic mode at 1,800 to 2,100 cm⁻¹, which cells without them lack."]}, "run_times": ["r²SCAN+rVV10 relaxation, perturbation theory with a field and Allen–Feldman sums in our DFT code (99 atoms): 315 s on 16 vCPUs (AMD EPYC)."]}